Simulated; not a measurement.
{"formula": "La3Sc2Ga3O12", "space_group": "Ia-3d", "property": "relaxed structure and formation energy", "method": {"name": "r²SCAN", "program": "dft", "known_error": "On oxides and halides in our tests, it missed measured formation enthalpies by 0.07 eV per atom and volumes by 1% on average. Its competing phases and elements may have used any of our builds. Put on one zero, their energies agreed within 0.13 meV per atom in nine of ten, but about one magnetic run in fifty ended in another state."}, "notes": ["A learned potential took the relaxation's first steps, and DFT finished it. No distortion of lower symmetry was looked for, except any that an order of spins or orbitals brings, so the crystal may be unstable against one.", "The hull is built from a list of measured and predicted phases of these elements, in the same method. Most of those were relaxed by a learned potential and then loosely by DFT, which in a few left the potential's cell as it was.", "In our tests the cohesive energies of 22 transition metals missed by 0.4 eV per atom on average, and a compound carries its elements' errors in proportion.", "Our list of phases has no other structure of this formula, so none was compared.", "The relaxed crystal is itself among the listed phases, one from the Materials Project.", "The gap in r²SCAN is typically 20 to 30% too narrow, by our tests."], "values": {"formation_energy_eV_per_atom": -3.224, "energy_above_hull_meV_per_atom": 0, "cohesive_energy_eV_per_atom": 6.35, "band_gap_eV": 3.94, "gap_is_direct": true, "least_direct_gap_eV": 3.94, "density_g_per_cm3": 5.67, "volume_Å3_per_atom": 13.29, "magnetic_order": "none", "dimensions_of_bonding": 3, "is_polar": false, "nearest_neighbours_Å": {"Ga–O": 1.86, "Sc–O": 2.12, "La–O": 2.47}, "neighbours": {"La": "8 O (4 at 2.47 and 4 at 2.59 Å)", "Sc": "6 O at 2.12 Å [ScO₆ octahedron, angles 87 to 93°]", "Ga": "4 O at 1.86 Å [GaO₄ tetrahedron, angles 100 to 114°]", "O": "1 Ga at 1.86 Å, 1 Sc at 2.12 Å (Ga–O–Sc 129°) and 2 La at 2.47 and 2.59 Å"}, "shortest_distances_of_other_pairs_Å": {"La–Ga": 3.22, "La–Sc": 3.59, "Sc–Ga": 3.59, "La–La": 3.94, "Ga–Ga": 3.94}, "lowest_mixture_of_other_formulas": [{"formula": "LaGaO3", "space_group": "Pnma", "share_of_atoms": 0.75, "formation_energy_eV_per_atom": -2.966, "structure_is_from": "the Materials Project"}, {"formula": "Sc2O3", "space_group": "Ia-3", "share_of_atoms": 0.25, "formation_energy_eV_per_atom": -3.857, "structure_is_from": "the Materials Project"}], "energy_above_that_mixture_meV_per_atom": -36}, "structure": {"cell": {"a": 12.861}, "sites": [["La", "24c", 0.125, 0, 0.25], ["Sc", "16a", 0, 0, 0], ["Ga", "24d", 0.375, 0, 0.25], ["O", "96h", 0.0319, 0.0531, 0.6524]], "relaxed_in": "r²SCAN", "before_relaxation": {"source": "a calculated one from the Materials Project", "space_group": "Ia-3d", "cell": {"a": 12.981}, "sites": [["La", "24c", 0.125, 0, 0.25], ["Sc", "16a", 0, 0, 0], ["Ga", "24d", 0.375, 0, 0.25], ["O", "96h", 0.0307, 0.0528, 0.6526]]}}, "notes_on_the_results": {"notes": ["Through its 8 O, La shares edges with 4 La, 4 Sc and 2 Ga, and corners with 4 Ga. Through its 6 O, Sc shares edges with 6 La, and corners with 6 Ga. Through its 4 O, Ga shares edges with 2 La, and corners with 4 La and 4 Sc.", "The formation energy is relative to double hcp La, hcp Sc (ferromagnetic in r²SCAN, unlike the real metal; the moments lower that metal by about 40 meV per Sc atom), α-Ga and O₂ molecules.", "No moments survive from a start with parallel spins.", "The band gap is direct, at Γ."]}, "run_times": {"relaxation_and_ground_state": ["The learned potential PET-MAD, first guess at the structure, which DFT may not use (80 atoms): 15 s on 4 vCPUs (AMD EPYC).", "r²SCAN single point, 2 runs (80 atoms): 25 s (2×2×2 k-mesh, spin-polarised) and 69 s (32 k-points) on 4 vCPUs.", "r²SCAN relaxation (80 atoms, 2×2×2 k-mesh, 4 steps): 32 s on 4 vCPUs (Intel Xeon 6975P-C).", "r²SCAN single point with band energies, 2 runs (80 atoms, 2×2×2 k-mesh): 14 s (bands at 2 k-points) and 16 s (bands at 8 k-points) on 16 vCPUs (AMD EPYC).", "Together these used 17 vCPU-minutes."]}}